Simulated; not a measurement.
{"formula": "PdSn", "space_group": "Pnma", "property": "surface energy and work function", "of": {"face": "(1 0 1)", "termination": "Pd, with PdSn at 0.11 Å beneath it as cut"}, "method": {"name": "r²SCAN on a slab", "program": "dft", "known_error": "In our r²SCAN tests, work functions were 0.2 eV too low on average and up to 0.7 (37 faces of 16 crystals), and five elements' mean surface energies within 21% of measurement; compounds' are untested."}, "notes": ["The surface stress is rough: in our test on one face of a metal, it went from 0.8 to 1.9 N/m with the mesh and the thickness.", "The cut breaks 17.1 Pd–Pd (3.14 to 3.18 Å) and 17.1 Pd–Sn (2.66 to 2.76 Å) bonds per nm², for the two new faces together.", "The slab is bare and stoichiometric. A learned potential (PET-OMat) chose its cut and starting positions, from which r²SCAN relaxed it. A reconstruction may have been missed, and no other thickness was tried.", "The values leave out spin–orbit coupling."], "caution": "The crystal's structure or ground state is in some doubt; see the notes after the results.", "values": {"surface_energy_J_per_m2": 1.11, "work_function_eV": 4.49, "tensile_surface_stress_averaged_over_directions_N_per_m": 0.7, "outer_atoms_move_out_from_slab_middle_A": {"Pd": -0.19}}, "structure": {"cell": {"a": 6.096, "b": 3.945, "c": 6.475}, "sites": [["Pd", "4c", 0.009, 0.25, 0.1923], ["Sn", "4c", 0.1927, 0.25, 0.5918]], "relaxed_in": "r²SCAN", "starting_structure": "a measured one from the Crystallography Open Database", "slab": {"atoms": 24, "thickness_A": 13.3, "surface_cell": {"a": 3.95, "b": 8.89, "gamma": 90.0}}}, "ground_state": {"method": "r²SCAN", "program": "dft", "energy_above_hull_meV_per_atom": 0, "magnetic_order": "none"}, "notes_on_the_results": {"notes": ["Another cut of this face gives 1.05 J/m².", "The remaining notes are on the crystal's structure and ground state.", "Learned potentials relaxed some other structures of this formula and put them higher, and DFT didn't calculate them, so one may still be lower."]}, "run_times": {"this_property": ["The learned potential PET-OMat, screening and relaxations of candidate slabs, 3 runs (at most 112 atoms): from 27 s (1 face) to 2.0 min (13 faces) on 16 vCPUs, summing to 2.9 min.", "r²SCAN relaxation in a fixed cell, 4 runs (24 atoms, cell with vacuum, 4 steps): from 69 s (50 k-points) to 2.3 min (60 k-points) on 16 vCPUs (AMD EPYC), summing to 5.8 min.", "r²SCAN single point, 7 runs: from 17 s (8 atoms, 1,386 k-points) to 47 s (24 atoms, 126 k-points, cell with vacuum) on 16 vCPUs (AMD EPYC), summing to 3.4 min.", "Together these used 3.3 vCPU-hours.", "These runs were for 4 cuts of its faces together."]}}